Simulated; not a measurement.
{"formula": "RbAl(NH2)4", "space_group": "P4/n", "property": "electric field gradients and quadrupole couplings", "method": {"name": "r²SCAN+rVV10", "program": "dft", "known_error": "In our tests on 74 crystals, 83 quadrupole couplings of various elements lay typically 10% from the measured ones, and within 25% four times in five, though small ones can be far off."}, "notes": ["The gradients are for atoms at rest. Vzz is the tensor's principal value of largest size. A coupling is the size of eQVzz/h, for the isotope's tabulated quadrupole moment Q (Stone, IAEA, INDC(NDS)-0833, 2021). A site's number counts its element's sites in the structure's order.", "Our tests had no ²H, and no ¹⁴N in a molecule. Where water or a CH₃, NH₃ or NH₄ group turns, a measured coupling is an average, and can be far smaller.", "The remaining notes are on the crystal's structure and ground state.", "A crystal with this formula and space group has been made, but this one began from another, predicted structure, and needn't have the same arrangement of atoms.", "The gap in r²SCAN+rVV10 is typically 20 to 30% too narrow, by our tests."], "caution": "The crystal's structure or ground state is in some doubt; see the notes after the results.", "structure": {"origin_choice": 2, "cell": {"a": 7.239, "c": 4.94}, "sites": [["Rb", "2c", 0.25, 0.25, 0.3114], ["Al", "2a", 0.25, 0.75, 0], ["N", "8g", 0.0739, 0.6592, 0.2386], ["H", "8g", 0.0405, 0.4149, 0.8109], ["H", "8g", 0.1173, 0.8854, 0.5744]], "relaxed_in": "r²SCAN+rVV10", "starting_structure": "a calculated one from the Materials Project"}, "values": {"sites": {"Rb": {"Vzz_1e21_V_per_m2": 2.01, "asymmetry": 0.0, "isotope": "87Rb", "quadrupole_coupling_size_MHz": 6.48, "highest_NQR_line_MHz": 3.24}, "Al": {"Vzz_1e21_V_per_m2": -0.77, "asymmetry": 0.0, "Vzz_axis": "along c", "isotope": "27Al", "quadrupole_coupling_size_MHz": 2.74, "highest_NQR_line_MHz": 0.823}, "N": {"Vzz_1e21_V_per_m2": -6.73, "asymmetry": 0.74, "isotope": "14N", "quadrupole_coupling_size_MHz": 3.32, "highest_NQR_line_MHz": 3.1}, "H1": {"Vzz_1e21_V_per_m2": 3.65, "asymmetry": 0.13, "isotope": "2H", "quadrupole_coupling_size_MHz": 0.252, "highest_NQR_line_MHz": 0.197}, "H2": {"Vzz_1e21_V_per_m2": 3.65, "asymmetry": 0.12, "isotope": "2H", "quadrupole_coupling_size_MHz": 0.252, "highest_NQR_line_MHz": 0.197}}}, "ground_state": {"method": "r²SCAN+rVV10", "program": "dft", "energy_above_hull_meV_per_atom": 0, "magnetic_order": "none"}, "notes_on_the_results": {"notes": ["By Löwdin's projections, Al's p orbital along the axis of Vzz holds 0.41 electrons, and the two across it 0.47 each on average. These counts move charge from anions to cations, so they compare only between sites with like neighbours, and to about 0.03 electron. In our tests an imbalance of under 0.2 electron followed the gradient poorly.", "The remaining notes are on the crystal's structure and ground state.", "The crystal's relaxation moved far from the starting structure.", "The crystal's strongest bonds, judged by their lengths, formed layers before its relaxation, and now form a three-dimensional network."]}, "run_times": {"this_property": ["r²SCAN+rVV10 single point with electric field gradients (28 atoms, 144 k-points): 8 s on 16 vCPUs (Intel Xeon).", "r²SCAN+rVV10 single point (28 atoms, 144 k-points): 11 s on 16 vCPUs (Intel Xeon).", "Together these used 5.1 vCPU-minutes."]}}